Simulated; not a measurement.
{"formula": "CsPrMo2O8", "space_group": "Pccm", "property": "lattice thermal conductivity", "of": {"temperature_K": 300}, "method": {"name": "the phonons' Boltzmann equation by relaxation times, with three-phonon and isotope scattering, and wave-like tunnelling between branches, on forces from r²SCAN", "program": "Our DFT code and phono3py 4.13, with our own scripts for the force constants", "known_error": "In our tests near 300 K, some in PBEsol, crystals that were too anharmonic for this method or had imaginary modes came out at 0.3 to 4 times the measured value."}, "notes": ["The 4f levels that are held in the core, which scatter phonons in a real crystal, are left out.", "Wavevectors q are in the reciprocal axes of the conventional cell.", "Our tests of these vibrations against measurement had no crystal with a partly filled 4f shell in the core.", "The remaining notes are on the crystal's structure and ground state.", "Pr is calculated as trivalent, with its 4f electrons held in the core, so their moment and levels are left out. Its PAW file is pslibrary's, regenerated with an added f projector that was set by agreement with VASP.", "Pr's filled 4f level can really lie above the anions' bands, and narrow the gap greatly.", "The gap in r²SCAN is usually too narrow, unless a real 4f level lies inside it."], "caution": "Some of these results are doubtful; see the notes after them.", "values": {"conductivity_W_per_m_K": null}, "structure": {"cell": {"a": 5.139, "b": 9.659, "c": 8.322}, "sites": [["Cs", "2e", 0, 0, 0.25], ["Pr", "2g", 0, 0.5, 0.25], ["Mo", "4q", 0.4814, 0.2991, 0], ["O", "4q", 0.2581, 0.5711, 0], ["O", "4q", 0.376, 0.862, 0], ["O", "8r", 0.27, 0.3075, 0.1687]], "relaxed_in": "r²SCAN", "starting_structure": "a measured one from the Crystallography Open Database"}, "ground_state": {"method": "r²SCAN", "program": "our DFT code", "energy_above_hull_meV_per_atom": 0, "magnetic_order_without_4f_moments": "none"}, "notes_on_the_results": {"notes": ["The conductivity isn't settled, since the fitted force constants give imaginary phonons, among them one of 8i cm⁻¹ at q = (0, 1/2, 0) (in the Brillouin zone of Pccm), with 31% of its kinetic energy on Cs, 29% on Mo, 21% on Pr and 20% on O, which may be the fit's error or a real instability.", "With the imaginary modes simply left out, phono3py gives 1.4 W/(m K) at 300 K, as a mean over directions, with principal values from 0.72 to 1.8. That is by relaxation times and tunnelling, and without four-phonon scattering. It may be far off, and counts as no value. In our test in DFT, five real crystals with modes of up to 110i cm⁻¹ came out at 0.3 to 1.9 times their measured conductivities.", "Its harmonic spectrum, by frozen waves, leaves it unsettled whether any mode is imaginary. The lowest came out at 5i cm⁻¹ at q = (0, 1/2, 0)."]}, "run_times": {"this_property": ["Drawing of randomly displaced supercells: 3 s on 4 vCPUs (AMD EPYC).", "Our DFT code, r²SCAN single point, 62 runs: from 10 s (72 atoms, 3 k-points) to 29 s (120 atoms, 4 k-points) on 16 vCPUs (AMD EPYC), summing to 18 min.", "Our DFT code, r²SCAN DFPT permittivity and Born charges with their ground state (24 atoms, 24 k-points): 2.1 min on 16 vCPUs (AMD EPYC).", "phono3py, harmonic phonons, after a fit of force constants to given forces (24 atoms, 225 q-points): 80 s on 16 vCPUs (Intel Xeon).", "phono3py, phonon Boltzmann transport by relaxation times with three-phonon scattering, after a fit of force constants to given forces (24 atoms, 225 q-points): 2.6 min on 16 vCPUs (Intel Xeon).", "Together these used 6.4 vCPU-hours."]}}